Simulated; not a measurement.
{"fragment": "CHCCH", "formula": "C3H2", "covered_by": "Si*, 12 in the cell, or 10.4 a nm²", "face": "NiSi(111)", "about": "Part of a network of reactions for the thermal atomic layer deposition of NiSi on itself. The slab was cut from the crystal at rev-vdW-DF2's lattice (a = 5.156, b = 3.364, c = 5.600 Å), and is 8.2 Å thick, with its lowest 57% of atoms held and Ni and Si outermost. In rev-vdW-DF2 it had the lowest surface energy, by only 1 to 3%, of 39 endings of 9 low-index faces that aren't polar, each in its smallest cell, at chemical potentials midway between those of the film's equilibria with its two neighbouring solids. In rev-vdW-DF2's tests of this slab with Cl, CO and an adatom, a finer k-mesh than the energies' moved an energy of adsorption by up to 0.01 eV (0.8%), a wider cell (where the site was the same) by 0.009 eV (0.7%), and more held layers by 0.03 eV (2.3%), where the percentages are of those energies' mean size.", "method": "Plane-wave PAW DFT in our DFT code. rev-vdW-DF2 made the structures and vibrations, from starts that learned potentials proposed, and r²SCAN+rVV10, optB88-vdW and RPBE are single points on those structures. optB88-vdW is close kin to rev-vdW-DF2, so their agreement shows little. RPBE has no dispersion, so it binds large fragments too weakly, to the slab and to each other. A star marks what is adsorbed. Energies are electronic, with no zero-point energy unless they say so. PET-MAD ran with D3 dispersion. The slab is Ni42Si48, with its lowest 51 atoms held, in a cell of 1.16 nm² by 25 Å, with a dipole correction. Its k-mesh is 2×2 shifted for structures and 3×3 shifted for energies, which are extrapolated from a Gaussian smearing of 0.2 eV. Each energy had a search for lower electronic states. rev-vdW-DF2's also tested for a magnet, and the other methods have spin only where it found one. In a bond or a structure the slab's atoms are marked (s) and the layer's (l), and z is from the slab's highest atom under the layer alone. Atoms count as bonded within 1.22 times the sum of their covalent radii plus 0.1 Å, and hollows of different stacking aren't told apart. Wavenumbers are with the slab held still, so by the reduced mass the stretch of a bond to one of its atoms is too low, by up to about half where that atom is much the lighter. The layer is held still too, so the stretch of a heavy atom's bond to one of its light atoms can be several times too low. The layer serves as the surface. Its atoms stay near their places in the lowest arrangement found in which all touch the slab, and none of the slab's moves by over about 1.8 Å. Each energy is taken against that layer alone. Whatever the equation names is added to the whole layer. Whether such a layer would form, or last at a process's temperature, isn't tested here.", "the_layer_alone_in_rev-vdW-DF2": {"copies_by_their_bonds": {"Si to 1 Ni and 2 Si": 4, "Si to 2 Si": 4, "Si to 2 Ni and 1 Si": 1, "Si to 1 Ni and 1 Si": 1, "Si to 1 Si": 1, "Si to 1 Ni and 3 Si": 1}, "contacts_of_bonding_length_between_copies": {"Si–Si": 14}}, "known_errors": ["Against 9 binding energies of H, O and small molecules on Ru, Rh and Ir, derived from measurements, the mean absolute error was 0.33 eV (29% of the mean size) in rev-vdW-DF2, 0.49 (43%) in r²SCAN+rVV10, 0.33 (29%) in optB88-vdW and 0.29 (25%) in RPBE. In rev-vdW-DF2, all of them were too strong. RPBE's error is mostly that of NH₃ and two alkanes, which it binds too weakly or not at all. In rev-vdW-DF2, 7 differences between them of over 0.2 eV (0.61 on average) were 25% off, and 100% had the right sign. So rev-vdW-DF2 missed our pass mark (0.2 eV and 25%, with differences under 50% off and 85% right in sign). Trends between faces are barely tested. No measured case had a halogen, a precursor or a large ligand, or was on Mo or a compound.", "That check is of clean faces. Among spectators only two values were checked, water's binding among O on Ru and CO's barrier to burning among O on Rh (with 0.44 of a layer, against the measured 0.5), and the mean absolute error was 0.18 eV (20% of the mean size) in rev-vdW-DF2, 0.33 (37%) in r²SCAN+rVV10, 0.18 (21%) in optB88-vdW and 0.27 (30%) in RPBE. These are too few for a pass.", "A lower arrangement may exist. A fragment that is no step's reactant has seldom had such a start.", "Of 161 random states and tops on covered faces, a search twice as long from another seed found one lower by over 0.1 eV for 29 (18%), by 1.12 eV at most, and only a higher one for 25. It found one for 1 of the 2 that had none.", "In 14 random cases with no spin in the narrower cells, VASP's r²SCAN+rVV10 gave the saddles' heights over their two ends within 0.008 eV of this program's on average (1.0% of their mean size), and 0.04 eV at worst."], "search": "The learned potential PET-MAD relaxed 112 starts, and then 64 changes to the lowest. Another learned potential relaxed the lowest again, with more starts. DFT relaxed 2 of the proposed structures.", "reaction": "3 CH4(g) → CHCCH* + 5 H2(g)", "its_energy_eV": {"covered": {"rev-vdW-DF2": 3.32, "r²SCAN+rVV10": 3.69, "optB88-vdW": 3.24, "RPBE": 4.47, "range": "1.23 eV, 33% of their mean size (0.45 eV without RPBE)", "signs": "agree"}, "clean": {"rev-vdW-DF2": 3.23, "r²SCAN+rVV10": 3.44, "optB88-vdW": 3.29, "RPBE": 4.26}}, "rise_from_the_clean_face_eV": {"rev-vdW-DF2": 0.09, "r²SCAN+rVV10": 0.25, "optB88-vdW": -0.05, "RPBE": 0.21, "range": "0.30 eV, 200% of their mean size (0.30 eV without RPBE)", "signs": "differ"}, "in_rev-vdW-DF2": {"bonded": "C to 1 Si (×2); C to 2 Si", "bonded_on_the_clean_face": "C to 1 Ni and 1 Si (×2); C to 2 Si", "bonds_to_the_slab_Å": {"C1–Si(l)": [1.91], "C3–Si(s)": [1.92], "C4–Si(l)": [1.97, 1.98]}, "own_bonds_Å": {"C1–H2": 1.1, "C1–C3": 1.37, "C3–C4": 1.5, "C4–H5": 1.11}, "bader_charge_e": -2.48, "bader_charges_e": {"C1": -0.73, "H2": 0.03, "C3": -0.65, "C4": -1.17, "H5": 0.03}, "work_function_eV": {"the_layer_alone": 4.71, "with_it": 4.35}, "structure_Å": "C1 0.00 0.00 2.27; H2 -0.13 -0.02 3.36; C3 -0.68 0.95 1.54; C4 -1.57 2.00 2.11; H5 -1.61 1.98 3.22; Si(l) 1.16 -1.27 1.44; Si(s) -0.45 0.93 -0.37; Si(l) -1.11 3.77 1.39; Si(l) -3.40 1.68 1.43"}, "notes_on_the_results": {"doubts": ["CHCCH* moves an atom of the slab or the layer by 0.94 Å, so it doesn't simply lie on the face as that was cut."]}, "run_times": ["a search for a fragment's layers with the learned potential PET-MAD (111 atoms): 1,681 s on 16 vCPUs (AMD EPYC).", "anneals by molecular dynamics, and relaxations with a learned potential, and not DFT (102 atoms): 87 s on one shared H100.", "relaxations with a learned potential, and not DFT, 2 runs (102 to 107 atoms): 1 to 12 s each on one shared H100.", "rev-vdW-DF2 relaxation of a slab in our DFT code, 7 runs (102 to 107 atoms): 51 to 269 s each on 16 vCPUs (AMD EPYC, Intel Xeon).", "rev-vdW-DF2 single point on a slab in our DFT code, with a search for lower electronic states, 3 runs (102 to 107 atoms): 57 to 456 s each on 16 vCPUs (AMD EPYC, Intel Xeon).", "a search for a fragment's poses with the learned potential PET-MAD (107 atoms): 621 s on 16 vCPUs (AMD EPYC).", "r²SCAN+rVV10 single point on a slab in our DFT code, with a search for lower electronic states, 2 runs (102 to 107 atoms): 127 to 153 s each on 16 vCPUs (AMD EPYC).", "optB88-vdW single point on a slab in our DFT code, with a search for lower electronic states, 2 runs (102 to 107 atoms): 44 to 68 s each on 16 vCPUs (AMD EPYC).", "RPBE single point on a slab in our DFT code, with a search for lower electronic states, 2 runs (102 to 107 atoms): 35 to 39 s each on 16 vCPUs (AMD EPYC).", "rev-vdW-DF2 force constants of an adsorbate by finite differences in our DFT code (107 atoms): 453 s on 16 vCPUs (AMD EPYC)."]}